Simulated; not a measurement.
{"formula": "CuGaS2", "space_group": "I-42d", "property": "the elastic constants, and the bulk, shear and Young's moduli", "method": {"name": "small strains, starting from the crystal as relaxed in r²SCAN+rVV10", "program": "our DFT code", "run_in": "r²SCAN+rVV10", "as_run": ["Our DFT code strained the relaxed crystal, in r²SCAN+rVV10."], "in_general": "The cell is strained slightly along each independent direction, its atoms are relaxed, and the elastic constants are read from the stresses, in the ground state's own method and magnetic order. The moduli are Hill's means for a dense polycrystal at 0 K. They say how a perfect crystal gives at first, and nothing of when it yields or breaks. Our DFT code, VASP or ABINIT gives the forces and stresses, and our own scripts fit the constants to them. Outside our DFT code they also relax the atoms, and they correct VASP's stress for its cutoff."}, "notes": ["Our DFT code strained the relaxed crystal, in r²SCAN+rVV10."], "structure": {"cell": {"a": 5.298, "c": 10.475}, "sites": [["Cu", "4a", 0, 0, 0], ["Ga", "4b", 0, 0, 0.5], ["S", "8d", 0.2494, 0.25, 0.125]], "relaxed_in": "r²SCAN+rVV10", "starting_structure": "a measured one from the Crystallography Open Database"}, "values": {"bulk_modulus_in_GPa": 89, "shear_modulus_in_GPa": 39, "Young's_modulus_in_GPa": 102}, "notes_on_the_results": {"notes": ["Elastic constants in GPa (atoms relaxed under strains of about 1%, x along a and y in the plane of a and b): C₁₁ = 121, C₁₂ = 72.5, C₁₃ = 74.0, C₃₃ = 123, C₄₄ = 54.2, C₆₆ = 54.7.", "A polycrystal, by Hill's mean: bulk modulus 89.4 GPa, shear modulus 39.1 GPa, Young's modulus 102 GPa, Poisson's ratio 0.31."]}, "run_times": {"this_calculation": ["Our DFT code, r²SCAN+rVV10 relaxation in a fixed cell for the elastic constants, 4 runs (8 atoms, 147 k-points): from 23 s (5 steps) to 39 s (6 steps) on 16 vCPUs (AMD EPYC), summing to 2.2 min."]}}